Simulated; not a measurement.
{"formula": "La3PdO6", "space_group": "R-3", "property": "lattice thermal conductivity", "of": {"temperature_K": 300}, "method": {"name": "the phonons' Boltzmann equation with three-phonon, four-phonon and isotope scattering but none by spins, and wave-like tunnelling between branches, on forces from r²SCAN", "program": "The DFT code, phono3py 4.13 and FourPhonon 1.3, with our own scripts for the force constants", "known_error": "In our test of r²SCAN near 300 K on 44 crystals that are bonded in three dimensions, it lay typically 13% above single crystals' measured values and 50% above polycrystals', and one in ten was off by a factor of 2. None of those was a metal or a magnet, or held hydrogen."}, "notes": ["The crystal is taken as perfectly ordered, and any mixing of its elements on one kind of site, as in a solid solution, would usually lower the conductivity, and greatly if their masses differ widely.", "The conductivity is a mean over directions, for the perfect lattice as it is at 0 K, whether or not that survives to this temperature.", "The force constants were fitted to the forces in 36 randomly displaced supercells, with Born charges found by perturbation theory with PBEsol+U, on the crystal as relaxed in that, with a U of 3.5 eV on Pd.", "The forces are those of the antiferromagnetic state that was calculated, at 0 K. Heat that the spins carry is left out, and so is their scattering of phonons. That scattering would lower the lattice's part, above all where the spins are disordered. In our test at 300 K, MnF₂, MnO and MnTe, and NiO and Fe₂O₃ with a U, came out at 0.7 to 1.4 times their measured conductivities, but Cr₂O₃ at 3.4 times.", "The strongest bonds set the cubic forces' share, which says little of a loosely held atom.", "The carriers' medians are weighted by the heat that each mode carries, and that of the free path needn't be the product of the other two. These medians follow whichever modes still carry the heat, so more scattering can raise them.", "Branches are counted from the lowest at each wavevector.", "The phonons' mesh has 375 wavevectors, and a listed mode's share of the heat is that of all its equivalent wavevectors together. The modes nearest Γ also stand for the longer waves that the mesh misses, so their shares, and those of the lowest frequencies, depend on the mesh.", "Tunnelling between branches is in the conductivity, and is left out of the shares of the heat and of the medians.", "An element's sites are numbered in the order in which the structure lists them.", "The heat capacity and the diffusivity too are the vibrations' alone.", "Wavevectors q are in the reciprocal axes of the conventional cell.", "The remaining notes are on the crystal's structure and ground state.", "r²SCAN can choose the wrong magnetic order, or give one to a crystal that really has none."], "caution": "The crystal's structure or ground state is in some doubt; see the notes after the results.", "values": {"conductivity_W_per_m_K": 5.1, "conductivity_by_axis_W_per_m_K": {"a": 5.6, "b": 5.6, "c": 4.2}, "isotopically_pure_conductivity_W_per_m_K": 5.1, "conductivity_in_100_nm_grains_W_per_m_K": 3.1, "conductivity_by_axis_within_one_100_nm_grain_W_per_m_K": {"a": 3.3, "b": 3.3, "c": 2.6}, "frequency_below_which_heat_is_carried_in_100_nm_grains_cm-1": {"50%": 61, "90%": 165}, "percent_of_heat_by_the_lowest_three_branches_in_100_nm_grains": 66, "lattice_thermal_diffusivity_mm2_per_s": 2.3, "isochoric_heat_capacity_MJ_per_m3_K": 2.27, "heat_carriers": {"median_free_path_nm": 74, "median_speed_km_per_s": 2.7, "median_lifetime_ps": 20, "percent_of_heat_capacity_that_carries_half_the_heat": 0.43}, "frequency_below_which_heat_is_carried_cm-1": {"50%": 45, "90%": 130}, "percent_of_heat_by_frequency_cm-1": {"0 to 20": 9, "20 to 40": 21, "40 to 60": 37, "60 to 80": 12, "80 to 100": 5, "100 to 120": 4, "120 to 140": 3, "140 to 160": 2, "160 to 180": 2, "over 180": 5}, "percent_of_heat_by_branch": {"1": 22, "2": 32, "3": 26, "4": 2, "5": 2, "6": 1, "7 to 60": 16}, "modes_that_carry_the_most_heat": [{"branch": 3, "at": "q = (1/5, 0, 0)", "equivalent_wavevectors": 6, "frequency_cm-1": 44, "speed_km_per_s": 5.8, "lifetime_ps": 39, "percent_of_heat": 11.0}, {"branch": 2, "at": "q = (1/5, 0, 0)", "equivalent_wavevectors": 6, "frequency_cm-1": 23, "speed_km_per_s": 3.0, "lifetime_ps": 87, "percent_of_heat": 6.7}, {"branch": 3, "at": "q = (0, 1/5, 1/5)", "equivalent_wavevectors": 6, "frequency_cm-1": 54, "speed_km_per_s": 5.2, "lifetime_ps": 23, "percent_of_heat": 4.3}, {"branch": 1, "at": "q = (1/5, 0, 0)", "equivalent_wavevectors": 6, "frequency_cm-1": 20, "speed_km_per_s": 2.6, "lifetime_ps": 75, "percent_of_heat": 4.2}, {"branch": 3, "at": "q = (1/5, 0, 1/5)", "equivalent_wavevectors": 6, "frequency_cm-1": 54, "speed_km_per_s": 5.2, "lifetime_ps": 18, "percent_of_heat": 3.4}, {"branch": 2, "at": "q = (0, 1/5, 1/5)", "equivalent_wavevectors": 6, "frequency_cm-1": 29, "speed_km_per_s": 2.9, "lifetime_ps": 46, "percent_of_heat": 2.8}, {"branch": 1, "at": "q = (0, 0, 1/5)", "equivalent_wavevectors": 2, "frequency_cm-1": 18, "speed_km_per_s": 2.6, "lifetime_ps": 140, "percent_of_heat": 2.6}, {"branch": 2, "at": "q = (0, 0, 1/5)", "equivalent_wavevectors": 2, "frequency_cm-1": 18, "speed_km_per_s": 2.6, "lifetime_ps": 140, "percent_of_heat": 2.6}], "heat_capacity_weighted_anharmonic_linewidth_percent_of_frequency": 2.2, "cubic_forces_at_classical_thermal_displacements_percent_of_harmonic": 15, "four_phonon_percent_of_heat_carrying_phonons_scattering": 4, "tunnelling_percent_of_conductivity": 8}, "structure": {"cell": {"a": 10.323, "c": 10.087}, "sites": [["La", "18f", 0.0501, 0.2682, 0.168], ["Pd", "3a", 0, 0, 0], ["Pd", "3b", 0, 0, 0.5], ["O", "18f", 0.0341, 0.2124, 0.9039], ["O", "18f", 0.0437, 0.1917, 0.3971]], "relaxed_in": "r²SCAN", "starting_structure": "a calculated one from the Alexandria database"}, "ground_state": {"method": "r²SCAN", "program": "dft", "energy_above_hull_meV_per_atom": 93, "magnetic_order": "antiferromagnetic"}, "notes_on_the_results": {"notes": ["The conductivity would be 4% higher without four-phonon scattering, and unchanged in the relaxation-time approximation.", "Our own correction for the longest sound waves, which phono3py's mesh samples poorly, gives 17% of the conductivity.", "The grains' walls are taken to scatter every phonon. The conductivity in grains includes 0.41 W/(m K) of tunnelling, which was calculated again with the walls' scattering added to the modes' widths. The values by axis within one grain include tunnelling.", "Tunnelling isn't calculated again for the mean values without four-phonon scattering and with one isotope of each element, but is held at 0.41 W/(m K).", "By the fitted force constants, the lowest optical mode at Γ is 88 cm⁻¹, moving the atoms mostly perpendicular to c, with 81% of its kinetic energy on La and 16% on Pd (15% on Pd1); and the lowest mode of the waves that double the cell, at q = (1/2, 0, 1/2), is 60 cm⁻¹, moving the atoms mostly perpendicular to c, with 78% of its kinetic energy on La and 12% on Pd (12% on Pd1). A mode can be low because its atoms are heavy, so these shares needn't show which atom is held most loosely.", "A separate calculation of its harmonic spectrum, by frozen waves, found no imaginary mode at its own wavevectors.", "The remaining notes are on the crystal's structure and ground state.", "Without a U, the gap in r²SCAN of a compound with moments on an open d shell can be several times too narrow."]}, "run_times": {"this_property": ["Drawing of randomly displaced supercells: 3 s on 4 vCPUs (Intel Xeon).", "r²SCAN single point, 40 runs (spin-polarised): from 36 s (160 atoms, 2 k-points) to 9.6 min (200 atoms, 2×2×2 k-mesh) on 16 vCPUs, summing to 80 min.", "PBEsol+U single point, 2 runs (40 atoms, spin-polarised): 10 s (3×3×3 k-mesh) and 28 s (81 k-points) on 16 vCPUs (AMD EPYC).", "PBEsol+U relaxation (40 atoms, 3×3×3 k-mesh, spin-polarised, 7 steps): 16 s on 16 vCPUs (AMD EPYC).", "PBEsol+U single point with band energies, 2 runs (40 atoms, 81 k-points, spin-polarised): 45 s (bands at 30 k-points) and 45 s (bands at 36 k-points) on 16 vCPUs (AMD EPYC).", "PBEsol+U DFPT permittivity and Born charges with their ground state (40 atoms, 50 k-points, further k-points of its own for the field's response, spin-polarised): 2.5 min on 16 vCPUs (AMD EPYC).", "phono3py and FourPhonon, phonon Boltzmann transport with three-phonon scattering and randomly sampled four-phonon processes, after a fit of force constants to given forces (20 atoms, 375 three-phonon q-points): 3.8 min on 16 vCPUs (Intel Xeon).", "Together these used 24 vCPU-hours."]}}